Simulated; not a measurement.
{"formula": "NiRh2", "space_group": "Immm", "property": "orbital make-up of the electronic states", "method": {"name": "r²SCAN, with Löwdin's projections of the states", "program": "our DFT code", "known_error": "In our tests on 61 crystals, our DFT code and VASP agreed within 0.05 eV on a centre and 1 point on a share nine times in ten, but another choice of orbitals often changes a share by 10 to 60% of itself, and typically moves a centre by 0.1 eV, or by 0.3 for an early metal's d and 0.7 for a metal's p."}, "notes": ["Our DFT code projects the states on free atoms' orbitals, made orthogonal by Löwdin's method, and our own script averages over energy, so counts and shares are approximate.", "A shell's centre is the mean energy of the middle 80% of its filled states, over all its element's atoms, and its marks are the means around their 10% and 90% points. Its count includes its share of the bonds, so a formally empty shell has one too.", "Energies are from the Fermi level, and states are counted down to −12 eV. A shell may have gaps between its marks, so its centre is a mean and needn't be a level. Weight in a distant band can pull a mark far out, and the centre too.", "Densities of states are of both spins, and are converged to about 5%, except beside narrow peaks and in dips. Those at the Fermi level are averaged over about 0.1 eV, so beside a steep edge they take in its tail.", "The rest of the states lies in shells that aren't named, such as most elements' outer s, or in no orbital, as between the atoms. Most metals' empty p shells aren't projected on, so their neighbours' counts and shares take in part of that weight.", "The remaining notes are on the crystal's structure and ground state.", "r²SCAN can give a metal moments that are too large, or that the real one lacks, and can choose the wrong order."], "values": {"filled_shells": {"Ni 3d": {"electrons_per_atom": 8.7, "centre_eV": -2.06, "lower_mark_eV": -4.2, "upper_mark_eV": -0.6}, "Rh 4d": {"electrons_per_atom": 8.2, "centre_eV": -3.13, "lower_mark_eV": -5.4, "upper_mark_eV": -0.6}}, "states_at_the_fermi_level_per_eV_per_atom": 1.39, "mean_states_per_eV_per_atom_in_ranges_from_the_fermi_level": {"−1.5 to 0 eV": 1.57, "−0.3 to 0 eV": 1.44, "0 to 0.3 eV": 1.39, "0 to 1.5 eV": 0.9}, "shares_at_the_fermi_level_percent": {"Rh 4d": 70, "Ni 3d": 26, "the rest": 4}, "states_at_the_fermi_level_per_eV_per_atom_of_its_element": {"Ni 3d": 1.07, "Rh 4d": 1.47}}, "structure": {"cell": {"a": 2.654, "b": 3.685, "c": 7.88}, "sites": [["Ni", "2a", 0, 0, 0], ["Rh", "4i", 0, 0, 0.3353]], "relaxed_in": "r²SCAN", "starting_structure": "a calculated one, made by putting other elements into a structure from the Materials Project or the Crystallography Open Database and relaxing it with the learned potential PET-OMat"}, "ground_state": {"method": "r²SCAN", "program": "our DFT code", "energy_above_hull_meV_per_atom": 41, "magnetic_order": "ferromagnetic"}, "notes_on_the_results": {"notes": ["Within 1.5 eV of the Fermi level the density of states, per eV and atom and averaged over about 0.1 eV, is highest (2.00) at the lower end of that range. Within 1.5 eV of the Fermi level it is lowest (0.26) at the upper end of that range."]}, "run_times": {"this_property": ["Our DFT code, r²SCAN single point with density of states (3 atoms, 14×14×14 k-mesh, 26×26×26 k-mesh for the density of states, spin-polarised): 39 s on 16 vCPUs (AMD EPYC)."]}}